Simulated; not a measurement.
{"formula": "Mg4IrGe", "space_group": "C2/c", "property": "Mössbauer parameters", "of": {"nucleus": "193Ir"}, "method": {"name": "r²SCAN", "program": "dft", "known_error": "These runs use's own PAW data, which differ from the ground state's."}, "notes": ["Spin–orbit coupling is left out, which can move the gradients at and beside Ir. In our tests it moved some heavy elements' by next to nothing, and Bi's in Bi₂Se₃ by over half."], "values": {"sites": {"Ir": {"isomer_shift_mm_per_s": 0.78, "quadrupole_splitting_mm_per_s": -7.01, "Vzz_1e21_V_per_m2": -45.4, "asymmetry": 0.09, "Vzz_axis": "along c (towards a neighbouring Ir)"}}}, "structure": {"cell": {"a": 8.4, "b": 12.176, "c": 5.587, "beta": 120.22}, "sites": [["Mg", "8f", 0.1198, 0.1723, 0.0766], ["Mg", "8f", 0.2037, 0.4441, 0.2746], ["Ir", "4e", 0, 0.009, 0.25], ["Ge", "4e", 0, 0.6404, 0.25]], "relaxed_in": "r²SCAN", "starting_structure": "a guess, made by putting other elements into a known structure and scaling its cell"}, "ground_state": {"method": "r²SCAN", "program": "dft", "energy_above_hull_meV_per_atom": 146, "magnetic_order": "none", "kind_of_order_is_decided_in_this_method": false}, "notes_on_the_results": {"notes": ["The parameters are for atoms at rest. Velocities are for the γ ray of 73 keV. The splitting has the sign of eQVzz, for the ground level's tabulated quadrupole moment Q of +751 mb (Stone, IAEA, INDC(NDS)-0833, 2021).", "By Löwdin's projections in the DFT code, Ir's d orbitals hold 8.73 electrons, and dxy + dx²−y² − (dxz + dyz)/2 − dz² is +0.25, with z along the axis of Vzz. These counts move charge from anions to cations, so they compare only between sites with like neighbours, and to about 0.03 electron. A positive imbalance makes Vzz more positive, but uneven p orbitals, which aren't counted, often outweigh it.", "The isomer shift is against Ir metal, from the density at the nucleus by a straight line that is fitted to the measured shifts of 7 sites. So few sites make the known error itself unsure, and five of them are complex ions, which we calculated in salts of our own choice."]}, "run_times": {"this_property": ["r²SCAN single point with electric field gradients (12 atoms, 780 k-points): 3.9 min on 4 vCPUs (Intel Xeon).", "r²SCAN single point with electric field gradients on a coarser k-mesh as a check (12 atoms, 360 k-points): 34 s on 4 vCPUs (Intel Xeon).", "r²SCAN single point (12 atoms, 360 k-points): 19 s on 16 vCPUs (AMD EPYC).", "Together these used 23 vCPU-minutes."]}}